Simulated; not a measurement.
{"formula": "FeCo4Zn", "space_group": "Cmmm", "property": "electric field gradients and quadrupole couplings", "method": {"name": "r²SCAN", "program": "dft", "known_error": "In our tests on 74 crystals, none a known magnet or with a U, 83 quadrupole couplings lay typically 10% from the measured ones, but small ones can be far off, and in four salts with nearly degenerate d orbitals Fe's Mössbauer splittings were mostly 1.6 to 3 times too large."}, "notes": ["The gradients are for atoms at rest. Vzz is the tensor's principal value of largest size. A coupling is the size of eQVzz/h, for the isotope's tabulated quadrupole moment Q (Stone, IAEA, INDC(NDS)-0833, 2021). A site's number counts its element's sites in the structure's order.", "The gradients are those of the magnetic state, whose order, uneven filling of the orbitals or slight distortion can give a site a gradient or an asymmetry that the structure's symmetry forbids. Where it makes a site's atoms differ, the largest is given. An NQR line leaves out the hyperfine field of that order, which would split it.", "The remaining notes are on the crystal's structure and ground state.", "r²SCAN puts the magnetic metals Cr, Fe and Co too low in energy beside many of their compounds, so one that has been made can seem unstable, most of all where that element is among its competing phases.", "r²SCAN can give a metal moments that are too large, or that the real one lacks, and can choose the wrong order."], "caution": "Some of these results are doubtful; see the notes after them.", "structure": {"cell": {"a": 3.987, "b": 8.603, "c": 3.984}, "sites": [["Fe", "2a", 0, 0, 0], ["Co", "4i", 0, 0.3286, 0], ["Co", "4j", 0, 0.175, 0.5], ["Zn", "2c", 0.5, 0, 0.5]], "relaxed_in": "r²SCAN", "starting_structure": "a calculated one from the Alexandria database"}, "values": {"sites": {"Fe": {"Vzz_1e21_V_per_m2": -1.34, "asymmetry": 0.66}, "Co1": {"Vzz_1e21_V_per_m2": 1.36, "asymmetry": 0.42, "Vzz_axis": "along c", "isotope": "59Co", "quadrupole_coupling_size_MHz": 13.8, "highest_NQR_line_MHz": 2.9}, "Co2": {"Vzz_1e21_V_per_m2": -0.96, "asymmetry": 0.21, "Vzz_axis": "along c", "isotope": "59Co", "quadrupole_coupling_size_MHz": 9.78, "highest_NQR_line_MHz": 2.09}, "Zn": {"Vzz_1e21_V_per_m2": 0.51, "asymmetry": 0.62, "isotope": "67Zn", "quadrupole_coupling_size_MHz": 1.51, "highest_NQR_line_MHz": 0.424}}}, "ground_state": {"method": "r²SCAN", "program": "dft", "energy_above_hull_meV_per_atom": 41, "magnetic_order": "ferromagnetic"}, "notes_on_the_results": {"notes": ["By Löwdin's projections, Co1's d orbitals hold 7.80 electrons, and dxy + dx²−y² − (dxz + dyz)/2 − dz² is +0.01, with z along the axis of Vzz; Co2's d orbitals hold 7.79 electrons, and dxy + dx²−y² − (dxz + dyz)/2 − dz² is +0.03, with z along the axis of Vzz. These counts move charge from anions to cations, so they compare only between sites with like neighbours, and to about 0.03 electron. A positive imbalance makes Vzz more positive, but uneven p orbitals, which aren't counted, often outweigh it.", "At Fe and Zn, a coarser mesh of k-points may change the gradient by up to a quarter, or by 0.04 × 10²¹ V/m² where it is small.", "The remaining notes are on the crystal's structure and ground state.", "The crystal's relaxation moved far from the starting structure."]}, "run_times": {"this_property": ["r²SCAN single point with electric field gradients, 2 runs (6 atoms, spin-polarised): 42 s (2,808 k-points) and 98 s (5,880 k-points) on 16 vCPUs (Intel Xeon).", "r²SCAN single point (6 atoms, 1,400 k-points, spin-polarised): 1.9 min on 4 vCPUs (AMD EPYC).", "Together these used 45 vCPU-minutes."]}}